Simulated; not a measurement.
{"formula": "Pb2Br3F", "space_group": "C2/m", "property": "relaxed structure and formation energy", "method": {"name": "r²SCAN+rVV10", "program": "dft"}, "notes": ["A learned potential took the relaxation's first steps, and DFT finished it. No distortion of lower symmetry was looked for, except any that an order of spins or orbitals brings, so the crystal may be unstable against one.", "The values with spin–orbit coupling rest on a further run, with no atom moved. All the others leave it out. In our tests on four compounds of Pb, formation energies lay 0.12 eV per atom below measured enthalpies on average without the coupling, and 0.03 below with it.", "The hull is built from a list of measured and predicted phases of these elements, in the same method. Most of those were relaxed by a learned potential and then loosely by DFT, which in a few left the potential's cell as it was.", "Without spin–orbit coupling, which lowers free atoms of Tl, Pb, Bi and Po, the cohesive energy is too high.", "A label such as Pb1 counts that element's sites, in the structure's order.", "The formation energy is relative to fcc Pb, solid Br₂ and F₂ molecules.", "Our list of phases has no other structure of this formula, so none was compared.", "Without spin–orbit coupling, the gap in r²SCAN+rVV10 of a halide of Tl or Pb is typically about 10% too narrow.", "With spin–orbit coupling a gap in r²SCAN+rVV10 is usually too narrow, so it needn't be nearer the real one than the gap without."], "structure": {"cell": {"a": 16.5, "b": 4.315, "c": 11.062, "beta": 115.45}, "sites": [["Pb", "4i", 0.1018, 0, 0.4411], ["Pb", "4i", 0.3653, 0, 0.1846], ["Br", "4i", 0.1522, 0, 1.0073], ["Br", "4i", 0.272, 0, 0.377], ["Br", "4i", 0.4447, 0, 0.7709], ["F", "4i", 0.0641, 0, 0.6439]], "relaxed_in": "r²SCAN+rVV10", "before_relaxation": {"source": "a calculated one from the Alexandria database", "space_group": "C2/m", "cell": {"a": 16.816, "b": 4.538, "c": 11.365, "beta": 115.36}, "sites": [["Pb", "4i", 0.1017, 0, 0.447], ["Pb", "4i", 0.3635, 0, 0.1844], ["Br", "4i", 0.1533, 0, 0.9959], ["Br", "4i", 0.2756, 0, 0.3788], ["Br", "4i", 0.4473, 0, 0.7567], ["F", "4i", 0.0624, 0, 0.6373]]}}, "values": {"formation_energy_eV_per_atom": -1.386, "energy_above_hull_meV_per_atom": 83, "cohesive_energy_eV_per_atom": 3.31, "band_gap_eV": 2.78, "gap_is_direct": true, "least_direct_gap_eV": 2.78, "density_g_per_cm3": 6.29, "volume_Å3_per_atom": 29.63, "magnetic_order": "none", "formation_energy_with_spin_orbit_eV_per_atom": -1.285, "band_gap_with_spin_orbit_eV": 2.46, "least_direct_gap_with_spin_orbit_eV": 2.46, "dimensions_of_bonding": 3, "is_polar": false, "nearest_neighbours_Å": {"Pb–F": 2.48, "Pb–Br": 2.95}, "neighbours": {"Pb1": "2 F at 2.48 and 2.57 Å (72° apart) and 5 Br (2 at 3.03, 2 at 3.07 and 1 at 3.18 Å)", "Pb2": "2 F at 2.78 Å and 5 Br at 2.95 to 3.21 Å", "Br1": "3 Pb (2 at 2.95 and 1 at 3.21 Å)", "Br2": "4 Pb (2 at 3.07, 1 at 3.12 and 1 at 3.18 Å)", "Br3": "3 Pb (1 at 2.96 and 2 at 3.03 Å)", "F": "4 Pb (1 at 2.48, 1 at 2.57 and 2 at 2.78 Å)"}, "lowest_mixture_of_other_formulas": [{"formula": "PbBr2", "space_group": "Pnma", "share_of_atoms": 0.5, "formation_energy_eV_per_atom": -1.055, "structure_is_from": "the Materials Project"}, {"formula": "PbBrF", "space_group": "P4/nmm", "share_of_atoms": 0.5, "formation_energy_eV_per_atom": -1.882, "structure_is_from": "the Materials Project"}], "energy_above_that_mixture_meV_per_atom": 83}, "notes_on_the_results": {"notes": ["Through its 5 Br and 2 F, Pb1 shares edges with 9 Pb, and a corner with 1 Pb. Through its 5 Br and 2 F, Pb2 shares edges with 8 Pb, and a corner with 1 Pb.", "No moments survive from a start with parallel spins.", "The band gap is direct, at the zone-boundary point k = (1, 0, −0.5). Here k is in the reciprocal axes of the conventional cell."], "on_the_method": {"known_error": "On compounds with a large volume per atom in our tests, it missed measured formation enthalpies by 0.06 eV per atom and volumes by 1.7% on average. Its competing phases and elements may have used any of our builds. Put on one zero, their energies agreed within 0.13 meV per atom in nine of ten, but about one magnetic run in fifty ended in another state."}}, "run_times": {"relaxation_and_ground_state": ["The learned potential PET-MAD, first guess at the structure, which DFT may not use (12 atoms): 12 s on 4 vCPUs (Intel Xeon).", "r²SCAN+rVV10 single point, 2 runs (12 atoms): 9 s (24 k-points) and 23 s (36 k-points, spin-polarised) on 4 vCPUs (Intel Xeon).", "r²SCAN+rVV10 relaxation, 2 runs (12 atoms): 12 s (108 k-points, 2 steps) and 14 s (36 k-points, 9 steps) on 16 vCPUs (Intel Xeon).", "r²SCAN+rVV10 single point with band energies, 3 runs (12 atoms, 36 k-points): from 6 s (bands at 27 k-points) to 12 s (bands at 81 k-points) on 16 vCPUs (Intel Xeon), summing to 28 s.", "r²SCAN+rVV10+SOC single point with band energies, 2 runs (12 atoms, 24 k-points): 11 s (bands at 10 k-points) and 12 s (with a search for the band edges over many further k-points) on 16 vCPUs (Intel Xeon).", "Together these used 23 vCPU-minutes."]}}